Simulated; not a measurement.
{"formula": "MgIn2Bi", "space_group": "P4/mmm", "property": "relaxed structure and formation energy", "method": {"name": "r²SCAN+rVV10", "program": "dft"}, "notes": ["A learned potential took the relaxation's first steps, and DFT finished it. No distortion of lower symmetry was looked for, except any that an order of spins or orbitals brings, so the crystal may be unstable against one.", "The values with spin–orbit coupling rest on a further run, with no atom moved. All the others leave it out.", "The hull is built from a list of measured and predicted phases of these elements, in the same method. Most of those were relaxed by a learned potential and then loosely by DFT, which in a few left the potential's cell as it was.", "Without spin–orbit coupling, which lowers free atoms of Tl, Pb, Bi and Po, the cohesive energy is too high.", "The states at the Fermi level are averaged over about 0.1 eV.", "The formation energy is relative to hcp Mg, fcc In and rhombohedral Bi.", "Our list of phases has no other structure of this formula, so none was compared."], "structure": {"cell": {"a": 4.409, "c": 5.389}, "sites": [["Mg", "1a", 0, 0, 0], ["In", "2e", 0, 0.5, 0.5], ["Bi", "1c", 0.5, 0.5, 0]], "relaxed_in": "r²SCAN+rVV10", "before_relaxation": {"source": "a calculated one from the Alexandria database", "space_group": "P4/mmm", "cell": {"a": 4.549, "c": 5.279}, "sites": [["Mg", "1a", 0, 0, 0], ["In", "2e", 0, 0.5, 0.5], ["Bi", "1c", 0.5, 0.5, 0]]}}, "values": {"formation_energy_eV_per_atom": -0.044, "energy_above_hull_meV_per_atom": 92, "cohesive_energy_eV_per_atom": 2.46, "band_gap_eV": 0.0, "states_at_fermi_level_per_eV_per_atom": 0.36, "unenhanced_sommerfeld_coefficient_mJ_per_K2_per_mol_of_atoms": 0.84, "density_g_per_cm3": 7.34, "volume_Å3_per_atom": 26.19, "magnetic_order": "none", "formation_energy_with_spin_orbit_eV_per_atom": -0.038, "band_gap_with_spin_orbit_eV": 0.0, "states_at_fermi_level_with_spin_orbit_per_eV_per_atom": 0.37, "dimensions_of_bonding": 3, "is_polar": false, "nearest_neighbours_Å": {"In–In": 3.12, "Mg–Bi": 3.12}, "neighbours": {"Mg": "4 Bi at 3.12 Å and 8 In at 3.48 Å [cuboctahedron]", "In": "4 In at 3.12 Å, 4 Mg at 3.48 Å and 4 Bi at 3.48 Å [cuboctahedron]", "Bi": "4 Mg at 3.12 Å and 8 In at 3.48 Å [cuboctahedron]"}, "lowest_mixture_of_other_formulas": [{"formula": "Mg3Bi2", "space_group": "P-3m1", "share_of_atoms": 0.417, "formation_energy_eV_per_atom": -0.31, "structure_is_from": "the Materials Project"}, {"formula": "In", "share_of_atoms": 0.417}, {"formula": "InBi", "space_group": "F-43m", "share_of_atoms": 0.167, "formation_energy_eV_per_atom": -0.04, "structure_is_from": "the Materials Project"}], "energy_above_that_mixture_meV_per_atom": 92}, "notes_on_the_results": {"notes": ["The InBi in the mixture lies 13 meV per atom below a measured form, which is in space group P4/nmm (COD 9008957).", "No moments survive from a start with parallel spins."], "on_the_method": {"known_error": "On compounds with a large volume per atom in our tests, it missed measured formation enthalpies by 0.06 eV per atom and volumes by 1.7% on average. Its competing phases and elements may have used any of our builds. Put on one zero, their energies agreed within 0.13 meV per atom in nine of ten, but about one magnetic run in fifty ended in another state."}}, "run_times": {"relaxation_and_ground_state": ["The learned potential PET-MAD, first guess at the structure, which DFT may not use (4 atoms): 16 s on 4 vCPUs (AMD EPYC).", "r²SCAN+rVV10 single point, 3 runs (4 atoms): from 6 s (288 k-points, light settings) to 8 s (288 k-points, spin-polarised, light settings) on 4 vCPUs (AMD EPYC), summing to 22 s.", "r²SCAN+rVV10 relaxation (4 atoms, 360 k-points, 6 steps): 14 s on 4 vCPUs (AMD EPYC).", "r²SCAN+rVV10 relaxation (4 atoms, 2,016 k-points, 6 steps): 15 s on 16 vCPUs (AMD EPYC).", "r²SCAN+rVV10 single point with band energies (4 atoms, 490 k-points, bands at 207 k-points): 11 s on 4 vCPUs (AMD EPYC).", "r²SCAN+rVV10 single point with density of states (4 atoms, 1,372 k-points): 19 s on 4 vCPUs (AMD EPYC).", "r²SCAN+rVV10+SOC single point with density of states (4 atoms, 1,372 k-points): 19 s on 16 vCPUs (AMD EPYC).", "Together these used 15 vCPU-minutes."]}}